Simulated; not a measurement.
{"formula": "HfN", "space_group": "Fm-3m", "property": "the elastic constants, and the bulk, shear and Young's moduli", "method": {"name": "small strains, starting from the crystal as relaxed in AM05", "program": "VASP 6.6.1", "run_in": "AM05", "as_run": ["VASP strained the relaxed crystal, in AM05."], "in_general": "The cell is strained slightly along each independent direction, its atoms are relaxed, and the elastic constants are read from the stresses, in the ground state's own method and magnetic order. The moduli are Hill's means for a dense polycrystal at 0 K. They say how a perfect crystal gives at first, and nothing of when it yields or breaks. Our DFT code, VASP or ABINIT gives the forces and stresses, and our own scripts fit the constants to them. Outside our DFT code they also relax the atoms, and they correct VASP's stress for its cutoff."}, "notes": ["VASP strained the relaxed crystal, in AM05."], "values": {"bulk_modulus_in_GPa": 293, "shear_modulus_in_GPa": 167, "Young's_modulus_in_GPa": 421}, "structure": {"cell": {"a": 4.498}, "sites": [["Hf", "4a", 0, 0, 0], ["N", "4b", 0.5, 0.5, 0.5]], "relaxed_in": "AM05", "starting_structure": "a measured one from the Crystallography Open Database"}, "notes_on_the_results": {"notes": ["Elastic constants in GPa (atoms relaxed under strains of about 2%): C₁₁ = 648, C₁₂ = 116, C₄₄ = 121.", "A polycrystal, by Hill's mean: bulk modulus 293 GPa, shear modulus 167 GPa, Young's modulus 421 GPa, Poisson's ratio 0.26."]}, "run_times": {"this_calculation": ["The learned potential PET-OMat, finite-difference Hessian to precondition DFT's relaxation, 2 runs (2 atoms): 1 s each on 4 vCPUs (AMD EPYC).", "VASP, AM05 relaxation in a fixed cell for the elastic constants, 2 runs (2 atoms, 26×26×26 k-mesh, 1 step): 88 s to 2.2 min each on 16 vCPUs (AMD EPYC).", "Together these used 58 vCPU-minutes."]}}